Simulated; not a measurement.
{"fragment": "AlF2I", "formula": "AlF2I", "face": "γ-TiAl(110)", "about": "Part of a network of reactions for the thermal atomic layer deposition of TiAl on itself. The slab was cut from the crystal at rev-vdW-DF2's lattice (a = 2.808, c = 4.064 Å), and is 8.4 Å thick, with its lowest 57% of atoms held and Al outermost. Its indices are those of the usual four-atom cell, whose a is √2 times that one. In rev-vdW-DF2 it had the lowest surface energy, by only 1 to 3%, of 8 endings of 5 low-index faces that aren't polar, each in its smallest cell, at chemical potentials midway between those of the film's equilibria with its two neighbouring solids. In rev-vdW-DF2's tests of this slab with Cl, CO and an adatom, a finer k-mesh than the energies' moved an energy of adsorption by up to 0.02 eV (1.3%), a wider cell (where the site was the same) by 0.02 eV (1.4%), and more held layers by 0.09 eV (6.0%), where the percentages are of those energies' mean size. The film is taken to be this form of the crystal, though it may grow in another, or be amorphous. The clean slab has no moment in rev-vdW-DF2, but r²SCAN+rVV10 has a magnetic state that is 5 meV an atom lower, which isn't used.", "method": "Plane-wave PAW DFT. rev-vdW-DF2 made the structures and vibrations, from starts that learned potentials proposed, and r²SCAN+rVV10, optB88-vdW and RPBE are single points on those structures. optB88-vdW is close kin to rev-vdW-DF2, so their agreement shows little, and RPBE has no dispersion, so it binds large fragments too weakly. A star marks what is adsorbed. Each fragment is alone in its cell on a clean face, where a film that grows is crowded and rough. Energies are electronic, with no zero-point energy unless they say so. The slab is Al48Ti36, with its lowest 48 atoms held, in a cell of 1.37 nm² by 25 Å, with a dipole correction. Its k-mesh is 2×2 shifted for structures and 3×3 for energies, which are extrapolated from a Gaussian smearing of 0.2 eV. Each energy had a search for lower electronic states. rev-vdW-DF2's also tested for a magnet, and the other methods have spin only where it found one. Free molecules and solids were relaxed in rev-vdW-DF2 too, in cells and meshes of their own, and each method has one cutoff for them and the slab. Atoms count as bonded within 1.22 times the sum of their covalent radii plus 0.1 Å, and hollows of different stacking aren't told apart. Wavenumbers are with the slab held still, so by the reduced mass the stretch of a bond to one of its atoms is too low, by up to about half where that atom is much the lighter.", "search": "The learned potential PET-MAD relaxed 112 starts, which were made by docking it at random sites. It then tried 64 changes to the lowest. Another learned potential relaxed 144 more starts. DFT relaxed 5 of the proposed structures.", "known_errors": ["Against 9 binding energies of H, O and small molecules on Ru, Rh and Ir, derived from measurements, the mean absolute error was 0.33 eV (29% of the mean size) in rev-vdW-DF2, 0.49 (43%) in r²SCAN+rVV10, 0.33 (29%) in optB88-vdW and 0.29 (25%) in RPBE. In rev-vdW-DF2, all of them were too strong. RPBE's error is mostly that of NH₃ and two alkanes, which it binds too weakly or not at all. In rev-vdW-DF2, 7 differences between them of over 0.2 eV (0.61 on average) were 25% off, and 100% had the right sign. So rev-vdW-DF2 missed our pass mark (0.2 eV and 25%, with differences under 50% off and 85% right in sign). Trends between faces are barely tested. No measured case had a halogen, a precursor or a large ligand, or was on Mo or a compound.", "In all 26 whole reactions that were checked against tabulated enthalpies (of metal halides, carbonyls and RuO₄), all four methods put the way from the gaseous precursor to the film too far uphill, by a mean 1.6 to 1.9 eV a molecule (47% to 57% of the mean size). Their spread doesn't show this error, and how it's shared among the steps is unknown.", "A random 75 early fragments were searched again, about three times as hard and from another seed. In rev-vdW-DF2 that found a state over 0.1 eV lower (3% of a mean formation energy) in 6 of them, by at most 0.8 eV. The larger ones among them had had about 50 to 65 starts on PET-MAD, where later ones have 112."], "first_starts_that_became_something_else_on_PET-MAD": {"AlF2* + I*": 12, "AlFI* + F*": 2}, "adsorption_energy_eV": {"reaction": "AlF2I(g) → AlF2I*", "rev-vdW-DF2": -2.28, "r²SCAN+rVV10": -2.54, "optB88-vdW": -2.31, "RPBE": -1.59, "range": "0.95 eV, 44% of their mean size (0.26 eV without RPBE)", "signs": "agree"}, "formation_energy_eV": {"reaction": "Al(solid) + 2 HF(g) + HI(g) → AlF2I* + 1.5 H2(g)", "rev-vdW-DF2": -5.66, "r²SCAN+rVV10": -6.02, "optB88-vdW": -6.0, "RPBE": -4.82, "range": "1.20 eV, 21% of their mean size (0.36 eV without RPBE)", "signs": "agree"}, "desorption": {"about": "Whole, by detailed balance with an ideal gas, assuming that every collision sticks with no barrier, on 15 sites a nm². It may react sooner. The adsorbate's atoms vibrate harmonically on a rigid slab, with imaginary modes and those under 50 cm⁻¹ raised to that, which understates the entropy of what is loosely bound.", "°C": [200, 300, 400], "rev-vdW-DF2_zero_point_change_on_adsorbing_eV": 0.01, "free_energy_of_adsorption_at_10_Pa_eV": {"rev-vdW-DF2": [-0.92, -0.64, -0.37], "r²SCAN+rVV10": [-1.18, -0.9, -0.63], "optB88-vdW": [-0.94, -0.67, -0.4], "RPBE": [-0.22, 0.05, 0.32]}, "log10_rate_constant_per_s": {"rev-vdW-DF2": [-6.0, -1.9, 0.9], "r²SCAN+rVV10": [-8.8, -4.2, -1.1], "optB88-vdW": [-6.3, -2.2, 0.7], "RPBE": [1.4, 4.2, 6.1], "range": [10.2, 8.4, 7.2], "range_without_RPBE": [2.8, 2.3, 2.0]}}, "in_rev-vdW-DF2": {"bonded": "Al to 4 Al and 1 Ti; F to 1 Al (×2)", "bonds_to_the_slab_Å": {"Al1–Ti(s)": [2.74], "Al1–Al(s)": [2.76, 2.76, 2.99, 2.99], "F2–Al(s)": [1.9], "F3–Al(s)": [1.9]}, "own_bonds_Å": {"Al1–F2": 1.84, "Al1–F3": 1.84, "Al1–I4": 2.56}, "bader_charge_e": -1.22, "bader_charges_e": {"Al1": 1.43, "F2": -0.97, "F3": -0.97, "I4": -0.71}, "work_function_eV": {"clean": 4.29, "with_it": 4.83}, "d_band_centre_of_the_bonded_atoms_when_clean_eV": 1.13, "largest_move_of_a_slab_atom_Å": 0.16, "wavenumbers_cm-1": "17 33 73 124 155 184 191 289 306 362 469 495", "structure_Å": "Al1 0.00 0.00 1.45; F2 1.40 -1.09 1.92; F3 -1.40 -1.09 1.92; I4 0.01 1.80 3.26; Ti(s) 0.00 0.19 -1.28; Al(s) -2.08 -1.25 0.15; Al(s) 2.08 -1.25 0.15; Al(s) -2.05 1.61 -0.02; Al(s) 2.05 1.61 -0.02"}, "run_times": ["a search for a fragment's poses with the learned potential PET-MAD (88 atoms): 456 s on 16 vCPUs (AMD EPYC).", "relaxations with a learned potential, and not DFT (88 atoms): 18 s on one shared H100.", "rev-vdW-DF2 relaxation of a slab, 6 runs (84 to 88 atoms): 24 to 526 s each on 16 vCPUs (AMD EPYC, Intel Xeon).", "rev-vdW-DF2 single point on a slab, with a search for lower electronic states, 3 runs (84 to 88 atoms): 22 to 388 s each on 16 vCPUs (AMD EPYC, Intel Xeon).", "r²SCAN+rVV10 single point on a slab, with a search for lower electronic states, 2 runs (84 to 88 atoms): 85 to 117 s each on 16 vCPUs (AMD EPYC).", "optB88-vdW single point on a slab, with a search for lower electronic states, 2 runs (84 to 88 atoms): 35 to 47 s each on 16 vCPUs (AMD EPYC).", "RPBE single point on a slab, with a search for lower electronic states, 2 runs (84 to 88 atoms): 26 to 66 s each on 16 vCPUs (AMD EPYC, Intel Xeon).", "rev-vdW-DF2 force constants of an adsorbate by finite differences in the DFT code (88 atoms): 297 s on 16 vCPUs (AMD EPYC)."]}